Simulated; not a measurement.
{"formula": "Ba3SrMg2Si4O14", "space_group": "Cm", "property": "phonon spectrum", "method": {"name": "harmonic phonons by finite displacements in r²SCAN", "program": "The DFT code for the forces and phonopy 4.13 for the interpolation, with our own scripts for the force constants and sums", "known_error": "In our tests of r²SCAN on insulators without moments, the highest optical frequency at Γ, without any longitudinal shift, was typically 1.3% from the measured one (91 crystals) and the entropy at 298 K 1.2% (62), with nine in ten within about 6 and 4%, but one soft polar mode was 30% too low."}, "notes": ["The force constants are from frozen waves at 6 distinct wavevectors, on a superlattice that is at least 10 Å across.", "The LO–TO splitting is from Born charges and ε∞ found by perturbation theory with r²SCAN.", "The optical frequencies at Γ are without the shift of the longitudinal modes.", "The sums over the modes are given whether or not the crystal survives to each temperature, and leave out anharmonicity and thermal expansion.", "An instability between the calculated wavevectors could be missed, as could a weak one to a uniform strain.", "The Debye temperature is that of a Debye spectrum with the same mean frequency, and can lie far from the usual one, which rests on the sound waves.", "The dispersion's lines are in the reciprocal axes of the conventional cell, and run from Γ up to the wave that doubles the primitive cell. A point with * is interpolated, which is least sure for the lowest branches, and can make a real mode imaginary. At ζ = 0 the longitudinal modes have their shift for that direction.", "Wavevectors q are in the reciprocal axes of the conventional cell.", "The remaining notes are on the crystal's structure and ground state.", "The gap in r²SCAN is typically 20 to 30% too narrow, by our tests."], "structure": {"cell": {"a": 11.496, "b": 11.617, "c": 5.345, "beta": 90.53}, "sites": [["Ba", "2a", 0, 0, 0], ["Ba", "4b", 0.1613, 0.3345, 0.9776], ["Sr", "2a", 0.3289, 0, 0.9949], ["Mg", "4b", 0.413, 0.2492, 0.4835], ["Si", "2a", 0.5185, 0, 0.4359], ["Si", "2a", 0.7974, 0, 0.4444], ["Si", "4b", 0.1694, 0.1354, 0.5338], ["O", "2a", 0.1695, 0, 0.6394], ["O", "2a", 0.5114, 0, 0.7358], ["O", "2a", 0.6583, 0, 0.3515], ["O", "2a", 0.8015, 0, 0.7447], ["O", "4b", 0.0522, 0.191, 0.6547], ["O", "4b", 0.173, 0.1354, 0.2332], ["O", "4b", 0.2819, 0.191, 0.6767], ["O", "4b", 0.3521, 0.3863, 0.3103], ["O", "4b", 0.4649, 0.1132, 0.2949]], "relaxed_in": "r²SCAN", "starting_structure": "a calculated one from the Materials Project"}, "values": {"has_imaginary_modes": false, "highest_frequency_cm-1": 1059, "optical_frequencies_at_gamma_cm-1": [67, 82, 84, 96, 103, 110, 114, 121, 123, 137, 148, 154, 157, 161, 163, 183, 192, 192, 194, 199, 200, 204, 220, 225, 234, 248, 253, 284, 290, 300, 314, 320, 342, 347, 361, 376, 379, 419, 442, 447, 447, 457, 459, 462, 471, 485, 489, 543, 548, 570, 574, 577, 584, 632, 655, 826, 830, 890, 894, 900, 907, 912, 955, 963, 966, 974, 978, 987, 988], "highest_longitudinal_frequency_at_gamma_cm-1": 1059, "frequencies_at_zone_boundary_cm-1": {"q = (1/2, 1/2, 0)": [58, 59, 63, 64, 87, 88, 92, 94, 104, 104, 121, 128, 140, 148, 152, 165, 166, 168, 172, 174, 192, 193, 206, 211, 225, 231, 241, 245, 260, 263, 269, 273, 308, 312, 323, 330, 341, 345, 361, 366, 442, 445, 450, 455, 457, 466, 478, 483, 514, 518, 528, 531, 563, 566, 587, 591, 641, 653, 832, 835, 891, 895, 903, 907, 942, 946, 971, 973, 975, 977, 998, 1000], "q = (0, 0, 1/2)": [63, 70, 71, 86, 88, 92, 97, 105, 106, 108, 109, 115, 125, 133, 141, 143, 149, 154, 155, 163, 181, 194, 201, 209, 220, 223, 224, 229, 241, 251, 288, 289, 315, 322, 327, 342, 347, 353, 390, 392, 420, 445, 451, 452, 460, 467, 468, 477, 484, 486, 534, 546, 559, 563, 575, 603, 636, 651, 826, 830, 890, 896, 904, 910, 910, 952, 972, 977, 983, 986, 988, 1058], "q = (1, 0, 0)": [64, 67, 76, 79, 82, 82, 86, 96, 105, 107, 125, 126, 140, 140, 148, 154, 159, 171, 183, 186, 187, 194, 200, 203, 217, 220, 243, 253, 267, 268, 290, 296, 300, 304, 304, 312, 324, 330, 391, 394, 438, 442, 449, 452, 467, 469, 471, 479, 509, 518, 522, 527, 552, 554, 591, 597, 649, 660, 833, 836, 894, 897, 900, 907, 935, 942, 972, 973, 974, 976, 998, 1001], "q = (1/2, 1/2, 1/2)": [69, 74, 78, 80, 85, 91, 101, 103, 106, 113, 116, 122, 129, 132, 134, 139, 153, 160, 171, 178, 180, 181, 197, 200, 229, 230, 230, 239, 251, 252, 271, 276, 305, 308, 333, 337, 348, 352, 371, 376, 444, 448, 454, 457, 465, 472, 475, 480, 491, 498, 513, 523, 557, 560, 593, 595, 637, 652, 829, 833, 888, 894, 907, 910, 931, 934, 976, 979, 982, 984, 1019, 1021], "q = (1, 0, 1/2)": [73, 74, 80, 85, 85, 93, 96, 96, 99, 115, 118, 123, 128, 130, 138, 141, 157, 173, 178, 183, 188, 190, 190, 195, 198, 202, 233, 240, 270, 271, 290, 296, 297, 300, 317, 322, 335, 345, 377, 382, 442, 445, 455, 458, 466, 471, 474, 482, 496, 504, 509, 518, 557, 559, 588, 594, 642, 655, 833, 836, 889, 895, 900, 907, 934, 939, 978, 982, 989, 994, 1004, 1008]}, "dispersion_cm-1": {"(ζ, 0, 0)": {"ζ = 0": [0, 0, 0, 67, 82, 84, 96, 103, 110, 115, 121, 123, 148, 150, 157, 158, 161, 163, 186, 192, 192, 194, 199, 204, 217, 220, 233, 235, 248, 253, 284, 291, 300, 314, 320, 342, 349, 361, 379, 388, 419, 442, 447, 457, 457, 462, 469, 485, 486, 513, 543, 550, 570, 574, 581, 584, 632, 655, 830, 840, 890, 894, 900, 907, 944, 955, 966, 971, 975, 978, 987, 1009], "ζ = 1/2*": [42, 47, 72, 74, 84, 84, 92, 92, 106, 110, 125, 129, 131, 138, 157, 160, 169, 171, 177, 179, 190, 199, 200, 208, 217, 223, 235, 248, 255, 259, 272, 289, 315, 316, 321, 326, 334, 344, 360, 391, 435, 445, 450, 456, 462, 466, 475, 477, 500, 517, 530, 539, 558, 566, 588, 591, 641, 657, 833, 837, 892, 895, 901, 906, 944, 944, 971, 972, 974, 977, 993, 1005], "ζ = 1": [64, 67, 76, 79, 82, 82, 86, 96, 105, 107, 125, 126, 140, 140, 148, 154, 159, 171, 183, 186, 187, 194, 200, 203, 217, 220, 243, 253, 267, 268, 290, 296, 300, 304, 304, 312, 324, 330, 391, 394, 438, 442, 449, 452, 467, 469, 471, 479, 509, 518, 522, 527, 552, 554, 591, 597, 649, 660, 833, 836, 894, 897, 900, 907, 935, 942, 972, 973, 974, 976, 998, 1001]}, "(0, ζ, 0)": {"ζ = 0": [0, 0, 0, 67, 82, 84, 96, 103, 110, 114, 123, 136, 137, 148, 154, 157, 161, 163, 183, 192, 194, 199, 200, 204, 215, 225, 230, 234, 249, 253, 284, 290, 300, 314, 320, 343, 347, 361, 376, 394, 419, 443, 447, 456, 459, 462, 471, 480, 489, 508, 547, 548, 570, 577, 577, 584, 632, 655, 826, 843, 890, 894, 901, 912, 937, 963, 966, 969, 975, 978, 988, 1007], "ζ = 1/2*": [42, 46, 69, 78, 81, 86, 89, 96, 105, 111, 119, 130, 137, 144, 153, 159, 167, 172, 173, 183, 187, 199, 205, 207, 216, 224, 235, 243, 256, 264, 268, 287, 313, 316, 324, 328, 329, 346, 358, 395, 436, 444, 451, 458, 461, 467, 473, 479, 499, 512, 523, 545, 558, 567, 586, 594, 640, 657, 829, 840, 892, 895, 901, 910, 937, 949, 970, 973, 974, 977, 994, 1003], "ζ = 1": [64, 67, 76, 79, 82, 82, 86, 96, 105, 107, 125, 126, 140, 140, 148, 154, 159, 171, 183, 186, 187, 194, 200, 203, 217, 220, 243, 253, 267, 268, 290, 296, 300, 304, 304, 312, 324, 330, 391, 394, 438, 442, 449, 452, 467, 469, 471, 479, 509, 518, 522, 527, 552, 554, 591, 597, 649, 660, 833, 836, 894, 897, 900, 907, 935, 942, 972, 973, 974, 976, 998, 1001]}, "(0, 0, ζ)": {"ζ = 0": [0, 0, 0, 67, 82, 84, 96, 103, 110, 114, 121, 123, 137, 148, 157, 159, 163, 164, 190, 192, 194, 197, 199, 204, 218, 220, 230, 234, 248, 267, 284, 299, 304, 314, 320, 342, 347, 361, 376, 379, 419, 442, 447, 448, 457, 459, 462, 474, 485, 489, 543, 548, 570, 574, 578, 611, 632, 658, 826, 830, 891, 896, 900, 907, 912, 955, 963, 966, 977, 987, 988, 1059], "ζ = 1/4*": [47, 49, 69, 82, 83, 87, 97, 98, 107, 109, 121, 123, 131, 135, 143, 147, 155, 156, 174, 175, 193, 194, 201, 206, 219, 222, 229, 232, 245, 259, 286, 293, 314, 315, 321, 345, 351, 353, 383, 385, 420, 444, 449, 450, 458, 465, 465, 474, 484, 488, 539, 547, 567, 568, 574, 607, 634, 654, 826, 830, 891, 896, 903, 907, 911, 959, 964, 971, 983, 985, 987, 1058], "ζ = 1/2": [63, 70, 71, 86, 88, 92, 97, 105, 106, 108, 109, 115, 125, 133, 141, 143, 149, 154, 155, 163, 181, 194, 201, 209, 220, 223, 224, 229, 241, 251, 288, 289, 315, 322, 327, 342, 347, 353, 390, 392, 420, 445, 451, 452, 460, 467, 468, 477, 484, 486, 534, 546, 559, 563, 575, 603, 636, 651, 826, 830, 890, 896, 904, 910, 910, 952, 972, 977, 983, 986, 988, 1058]}}, "density_of_states": {"bin_width_cm-1": 100, "percent_of_modes": [11, 21, 13, 11, 13, 9, 3, 0, 6, 12, 2]}, "mean_frequency_cm-1": 420, "mean_frequency_by_element_cm-1": {"Ba": 107, "Sr": 130, "Mg": 354, "Si": 585, "O": 470}, "debye_temperature_of_the_mean_frequency_K": 805, "widest_gap_cm-1": 166, "branch_groups": [{"branches": 40, "range_cm-1": [0, 395], "kinetic_energy_percent": {"O": 50, "Ba": 22}}, {"branches": 16, "range_cm-1": [419, 611], "kinetic_energy_percent": {"O": 72, "Si": 15, "Mg": 13}}, {"branches": 2, "range_cm-1": [632, 660], "kinetic_energy_percent": {"Si": 53, "O": 45}}, {"branches": 2, "range_cm-1": [826, 843], "kinetic_energy_percent": {"O": 86, "Si": 13}}, {"branches": 12, "range_cm-1": [888, 1059], "kinetic_energy_percent": {"O": 64, "Si": 36}}], "zero_point_energy_meV_per_atom": 78.1, "vibrational_free_energy_meV_per_atom": {"50 K": 78, "100 K": 76, "200 K": 66, "298 K": 50, "600 K": -35, "1000 K": -200}, "vibrational_entropy_J_per_K_mol_atoms": {"50 K": 1.6, "100 K": 5.4, "200 K": 13.0, "298 K": 19.3, "600 K": 33.5, "1000 K": 45.3}, "isochoric_heat_capacity_J_per_K_mol_atoms": {"50 K": 3.4, "100 K": 8.0, "200 K": 14.0, "298 K": 17.6, "600 K": 22.3, "1000 K": 23.9}, "isochoric_specific_heat_at_298_K_J_per_g_K": 0.478, "mean_on_site_force_constant_N_per_m": {"Ba": 114, "Sr": 105, "Mg": 210, "Si": 736, "O": 283}, "rms_displacement_along_one_axis_at_298_K_Å": {"Ba": 0.085, "Sr": 0.088, "Mg": 0.079, "Si": 0.071, "O": 0.094}, "rms_displacement_along_one_axis_at_0_K_Å": {"Ba": 0.037, "Sr": 0.041, "Mg": 0.05, "Si": 0.042, "O": 0.059}, "rms_displacement_by_axis_at_298_K_Å": {"Ba": {"a": 0.087, "b": 0.084, "c": 0.085}, "Sr": {"a": 0.076, "b": 0.1, "c": 0.086}, "Mg": {"a": 0.074, "b": 0.076, "c": 0.086}, "Si": {"a": 0.072, "b": 0.072, "c": 0.07}, "O": {"a": 0.096, "b": 0.097, "c": 0.089}}}, "ground_state": {"method": "r²SCAN", "program": "dft", "energy_above_hull_meV_per_atom": 1, "magnetic_order": "none"}, "notes_on_the_results": {"notes": ["The zone's boundary is listed only where a wave doubles the cell. The softest mode there has 64% of its kinetic energy on Ba and 21% on O, and moves the atoms mostly along c. Ba moves furthest."]}, "run_times": {"this_property": ["r²SCAN single point, 81 runs (24 atoms, 32 k-points): 21 to 35 s each on 4 vCPUs (AMD EPYC), summing to 39 min.", "r²SCAN single point, 264 runs (48 atoms, 16 k-points): 10 to 37 s each on 16 vCPUs, summing to 79 min.", "r²SCAN DFPT permittivity and Born charges with their ground state (24 atoms, 24 k-points, further k-points of its own for the field's response): 14 s on 16 vCPUs (AMD EPYC).", "phonopy, phonon spectrum and thermal properties from given force constants (24 atoms): 6 s on 4 vCPUs (AMD EPYC).", "phonopy, phonon density of states from given force constants (24 atoms): 4 s on 4 vCPUs (AMD EPYC).", "phonopy, phonon dispersion from given force constants (24 atoms): 2 s on 4 vCPUs (AMD EPYC).", "Together these used 24 vCPU-hours."]}}